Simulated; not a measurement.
{"formula": "ThNiSn", "space_group": "F-43m", "property": "Pockels effect", "method": {"name": "r²SCAN perturbation theory for χ⁽²⁾, the Raman tensors, the Born charges and the vibrations at Γ, in a clamped cell at 0 K and at low optical frequency", "program": "The DFT code, with our own scripts for combining those by Veithen, Gonze and Ghosez's formula", "known_error": "The error of these figures isn't known, since our tests against measurement counted no such run."}, "notes": ["A direction in square brackets is a lattice vector's.", "If spin–orbit coupling, which this response leaves out, makes the real gap narrower than r²SCAN's is without it, the electrons' response is probably larger, and if it closes or inverts the gap these values don't hold.", "The remaining notes are on the crystal's structure and ground state.", "The ground state's two gaps alone don't show whether spin–orbit coupling has inverted the bands.", "In an intermetallic compound, boride, carbide or silicide of a transition metal, the gap in r²SCAN can be too wide as well as too narrow.", "With spin–orbit coupling a gap in r²SCAN is usually too narrow, unless the bands are inverted, so it needn't be nearer the real one than the gap without."], "caution": "Some of these results are doubtful; see the notes after them.", "structure": {"cell": {"a": 6.561}, "sites": [["Th", "4a", 0, 0, 0], ["Ni", "4c", 0.25, 0.25, 0.25], ["Sn", "4b", 0.5, 0.5, 0.5]], "relaxed_in": "r²SCAN", "starting_structure": "a measured one from the Crystallography Open Database"}, "values": {"largest_r_pm_per_V": null, "largest_n3r_pm_per_V": null, "largest_n3r_over_the_permittivity_along_the_field_pm_per_V": null}, "ground_state": {"method": "r²SCAN", "program": "dft", "energy_above_hull_meV_per_atom": 0, "magnetic_order": "none"}, "notes_on_the_results": {"notes": ["This run failed a check, so its figures are only in these notes, as calculated, and aren't given as values. In r²SCAN the least direct gap is only 0.53 eV, under our limit of 0.7 eV, below which a response of third order depends strongly on the gap, and may not be converged.", "The electrons' response keeps r²SCAN's own gap, which is about 0.6 eV on its k-mesh, though a mesh can miss the band edges. The cell is clamped, as above its acoustic resonances, so the part that a piezoelectric strain adds is left out.", "r in pm/V, with its electrons' and its ions' parts in brackets, and x, y and z along a, b and c: r₄₁ = +5.88 (+6.68, −0.80), and symmetry gives the rest.", "The largest coefficient for any polarisation of the light and direction of the field is 6.79 pm/V, for light polarised along [111] and a field along [111]. The clamped permittivity along that field is 30.5.", "Of that coefficient, taken as positive, the electrons give +7.72 pm/V and the ions −0.92. The ions' largest part comes from the vibration at 142 cm⁻¹ (−0.87 pm/V, with its kinetic energy 80% on Ni and 18% on Sn).", "The electrons' refractive index n at low frequency is 5.058. A field E changes the refractive index n by −n³rE/2.", "The product n³r reaches 879 pm/V, for about the same light and field as r.", "The ratio of n³r to the clamped permittivity along the field reaches 28.8 pm/V, for about the same light and field as r.", "The remaining notes are on the crystal's structure and ground state.", "Learned potentials relaxed some other structures of this formula and put them higher, and DFT didn't calculate them, so one may still be lower."]}, "run_times": {"this_property": ["r²SCAN DFPT Raman tensors and χ⁽²⁾ with their ground state (3 atoms, 5×5×5 k-mesh, 12×12×12 k-mesh for the density and further k-points of its own for the field's response): 95 s on 16 vCPUs (AMD EPYC).", "r²SCAN DFPT Γ-point phonons, permittivity and Born charges with their ground state (3 atoms, 8×8×8 k-mesh, 12×12×12 k-mesh for the density and further k-points of its own for the field's response): 73 s on 4 vCPUs (Intel Xeon 6975P-C).", "Together these used 30 vCPU-minutes."]}}